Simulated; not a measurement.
{"formula": "CsBa2Br5", "space_group": "P2_1/c", "property": "Bader charges", "method": {"name": "r²SCAN+rVV10, with Bader's analysis of the density", "program": "our DFT code", "known_error": "In our tests on over 100 crystals, our DFT code's and VASP's mean charges of an element differed by 0.01 e in the median, and by about 0.3 e at most, in perchlorates, where our DFT code's match a calculation with all the electrons."}, "notes": ["A Bader charge is not an oxidation state: in a salt it's usually smaller, and in an alloy it also counts how the atoms share the space.", "Our own script averages the atoms' charges, and gives any maximum of the density on a bond between two like atoms of a non-metal or metalloid to those atoms.", "The remaining notes are on the crystal's structure and ground state.", "The gap of a halide in r²SCAN+rVV10 is typically 25 to 35% too narrow, by our tests."], "values": {"mean_charges_e": {"Cs": 0.84, "Ba": 1.56, "Br": -0.79}, "mean_basin_volumes_Å3": {"Cs": 38.3, "Ba": 27.2, "Br": 40.1}}, "structure": {"cell": {"a": 9.981, "b": 8.63, "c": 13.648, "beta": 90.19}, "sites": [["Cs", "4e", 0.0096, 0.0613, 0.3336], ["Ba", "4e", 0.2502, 0.573, 0.4906], ["Ba", "4e", 0.4981, 0.0352, 0.324], ["Br", "4e", 0.0415, 0.1812, 0.077], ["Br", "4e", 0.2728, 0.6887, 0.7217], ["Br", "4e", 0.2822, 0.5436, 0.9987], ["Br", "4e", 0.2847, 0.1611, 0.8089], ["Br", "4e", 0.4589, 0.1674, 0.0946]], "relaxed_in": "r²SCAN+rVV10", "starting_structure": "a measured one from the Crystallography Open Database"}, "ground_state": {"method": "r²SCAN+rVV10", "program": "our DFT code", "energy_above_hull_meV_per_atom": 0, "magnetic_order": "none"}, "run_times": {"this_property": ["Our DFT code, r²SCAN+rVV10 single point with Bader charges (32 atoms, 36 k-points): 48 s on 16 vCPUs (AMD EPYC)."]}}